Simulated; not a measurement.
{"series": "A free film of polar orthorhombic (Pca2₁) ZrO2 with (001) faces, 8 layers of cations thick, at its crystal's own lattice, with 2 × (H2O taken up) on each face of the cell", "what_changes": "what cancels the polarisation's bound charge", "about": "These values are gathered from the members' own records, and the series may have further members that aren't given here. A pair of members is compared in the methods that have both. The methods disagree on it if two put it in opposite orders, each by more than any stated margin, and it's otherwise too close to tell if one is within that margin. Signs are counted likewise. A percentage is null where the mean size is within the margin. Agreement between methods doesn't show that they're right.", "quantities": [{"quantity": "the film's energy over the compound's usual crystal, against free H2O at 0 K, in meV per cation", "methods_and_checks": [{"for": ["nothing"], "about": "Single points, in VASP unless another code is named, on r²SCAN+rVV10 structures that the learned potential PET-MAD searched, at 0 K with static nuclei. One-shot HSE06 is HSE06's energy and levels on r²SCAN+rVV10's orbitals, without self-consistency. r²SCAN+rVV10's adsorption energies of water, with no vibrations, against 10 heats measured on oxides' powders: 39% off on average (our mark is 25%), and 10 are too large in size; the changes between them are 59% off (mark 50%), and 26 of 33 go the right way. This missed our marks. r²SCAN+rVV10's adsorption energies of water and ammonia, with no vibrations, against 6 from thermal desorption off single faces of TiO2 and MgO: 24% off on average (our mark is 25%), and 5 are too large in size; the changes between them are 40% off (mark 50%), and 6 of 6 go the right way. This met our marks. r²SCAN+rVV10's surface energies with water, against 7 measured on powders: 62% off on average (our mark is 25%), and 0 are too large in size; the changes between them are 92% off (mark 50%), and 13 of 17 go the right way. This missed our marks. A search with twice the effort, from another seed, found a lower form, by over 0.02 J/m², in 3 of 34 films with an ending or moved ions that keep their phase. The largest gain was 0.09 J/m², or 8% of their mean surface energy. The records give the forms so found, but a film with no such start may have missed as much."}, {"for": ["1 × (H⁺ taken off on the polarisation's positive face and H⁺ added on its negative one)"], "about": "Single points, in VASP unless another code is named, on r²SCAN+rVV10 structures that the learned potential PET-MAD searched, at 0 K with static nuclei. One-shot HSE06 is HSE06's energy and levels on r²SCAN+rVV10's orbitals, without self-consistency. It hasn't been checked against measurements. A search with twice the effort, from another seed, found a lower form, by over 0.02 J/m², in 3 of 34 films with an ending or moved ions that keep their phase. The largest gain was 0.09 J/m², or 8% of their mean surface energy. The records give the forms so found, but a film with no such start may have missed as much."}], "members": [{"member": "nothing", "note": "It has left its phase, as it was cut.", "r²SCAN+rVV10": 8.1, "r²SCAN": 6.5, "PBEsol": -5.1, "LDA": -90.5, "one-shot HSE06": 21.2, "HSE06": 20.4}, {"member": "1 × (H⁺ taken off on the polarisation's positive face and H⁺ added on its negative one)", "r²SCAN+rVV10": -5.5, "r²SCAN": 2.4, "PBEsol": -7.6, "LDA": -86.1, "one-shot HSE06": 42.2, "HSE06": 41.5}], "agreement": {"margin": 3.0, "all methods": {"on_each_member's_sign": {"agree": 0, "disagree": 2}, "on_each_pair's_order": {"agree": 0, "disagree": 1}}, "r²SCAN against r²SCAN+rVV10": {"on_each_member's_sign": {"agree": 1, "disagree": 0, "too_close_to_tell": 1}, "on_each_pair's_order": {"agree": 1, "disagree": 0}, "mean_difference": 3.15, "mean_absolute_difference_as_percent_of_the_mean_size": 69.9, "mean_absolute_difference_in_changes_between_members_as_percent_of_their_mean_size": 69.9}, "PBEsol against r²SCAN+rVV10": {"on_each_member's_sign": {"agree": 1, "disagree": 1}, "on_each_pair's_order": {"agree": 0, "disagree": 0, "too_close_to_tell": 1}, "mean_difference": -7.65, "mean_absolute_difference_as_percent_of_the_mean_size": 112.5, "mean_absolute_difference_in_changes_between_members_as_percent_of_their_mean_size": 81.6}, "LDA against r²SCAN+rVV10": {"on_each_member's_sign": {"agree": 1, "disagree": 1}, "on_each_pair's_order": {"agree": 0, "disagree": 1}, "mean_difference": -89.6, "mean_absolute_difference_as_percent_of_the_mean_size": 1317.6, "mean_absolute_difference_in_changes_between_members_as_percent_of_their_mean_size": 132.4}, "one-shot HSE06 against r²SCAN+rVV10": {"on_each_member's_sign": {"agree": 1, "disagree": 1}, "on_each_pair's_order": {"agree": 0, "disagree": 1}, "mean_difference": 30.4, "mean_absolute_difference_as_percent_of_the_mean_size": 447.1, "mean_absolute_difference_in_changes_between_members_as_percent_of_their_mean_size": 254.4}, "HSE06 against r²SCAN+rVV10": {"on_each_member's_sign": {"agree": 1, "disagree": 1}, "on_each_pair's_order": {"agree": 0, "disagree": 1}, "mean_difference": 29.6, "mean_absolute_difference_as_percent_of_the_mean_size": 436.0, "mean_absolute_difference_in_changes_between_members_as_percent_of_their_mean_size": 255.1}}}, {"quantity": "the film's gap, in eV", "methods_and_checks": ["Single points, in VASP unless another code is named, on r²SCAN+rVV10 structures that the learned potential PET-MAD searched, at 0 K with static nuclei. One-shot HSE06 is HSE06's energy and levels on r²SCAN+rVV10's orbitals, without self-consistency. The crystals' ionisation energies in HSE06, one-shot or self-consistent, against 9 from photoemission on oxides and GaN: 7% off on average (our mark is 10%), and 3 are too large in size; the changes between them are 71% off (mark 50%), and 24 of 27 go the right way. This missed our marks. A search with twice the effort, from another seed, found a lower form, by over 0.02 J/m², in 3 of 34 films with an ending or moved ions that keep their phase. The largest gain was 0.09 J/m², or 8% of their mean surface energy. The records give the forms so found, but a film with no such start may have missed as much. With hydrogen on the faces, the levels depend on which of several nearly tied arrangements is lowest. In 33 of our first 94 watered films with several forms, those within 0.1 eV of each other differed by over 0.5 eV in the vacuum's step, and by up to 1.9 eV, or 30% of an ionisation energy. One-shot gaps are wider than self-consistent ones by 10% in TiO2, 32% in CeO2, and within 5% of them in our other compounds that had both."], "members": [{"member": "nothing", "note": "It has left its phase, as it was cut.", "r²SCAN+rVV10": 4.5, "one-shot HSE06": 5.45, "HSE06": 5.25}, {"member": "1 × (H⁺ taken off on the polarisation's positive face and H⁺ added on its negative one)", "r²SCAN+rVV10": 4.19, "one-shot HSE06": 5.43, "HSE06": 5.2}], "agreement": {"margin": 0.05, "all methods": {"on_each_member's_sign": {"agree": 2, "disagree": 0}, "on_each_pair's_order": {"agree": 0, "disagree": 0, "too_close_to_tell": 1}}, "one-shot HSE06 against r²SCAN+rVV10": {"on_each_member's_sign": {"agree": 2, "disagree": 0}, "on_each_pair's_order": {"agree": 0, "disagree": 0, "too_close_to_tell": 1}, "mean_difference": 1.09, "mean_absolute_difference_as_percent_of_the_mean_size": 25.2, "mean_absolute_difference_in_changes_between_members_as_percent_of_their_mean_size": 93.5}, "HSE06 against r²SCAN+rVV10": {"on_each_member's_sign": {"agree": 2, "disagree": 0}, "on_each_pair's_order": {"agree": 0, "disagree": 0, "too_close_to_tell": 1}, "mean_difference": 0.88, "mean_absolute_difference_as_percent_of_the_mean_size": 20.3, "mean_absolute_difference_in_changes_between_members_as_percent_of_their_mean_size": 83.9}}}, {"quantity": "the vacuum's level beside the polarisation's negative face, over that beside its positive one, in eV", "methods_and_checks": ["Single points, in VASP unless another code is named, on r²SCAN+rVV10 structures that the learned potential PET-MAD searched, at 0 K with static nuclei. One-shot HSE06 is HSE06's energy and levels on r²SCAN+rVV10's orbitals, without self-consistency. It hasn't been checked against measurements. A search with twice the effort, from another seed, found a lower form, by over 0.02 J/m², in 3 of 34 films with an ending or moved ions that keep their phase. The largest gain was 0.09 J/m², or 8% of their mean surface energy. The records give the forms so found, but a film with no such start may have missed as much. With hydrogen on the faces, the levels depend on which of several nearly tied arrangements is lowest. In 33 of our first 94 watered films with several forms, those within 0.1 eV of each other differed by over 0.5 eV in the vacuum's step, and by up to 1.9 eV, or 30% of an ionisation energy."], "members": [{"member": "nothing", "note": "It has left its phase, as it was cut.", "r²SCAN+rVV10": 0.0, "r²SCAN": 0.0, "PBEsol": 0.0, "LDA": 0.0}, {"member": "1 × (H⁺ taken off on the polarisation's positive face and H⁺ added on its negative one)", "r²SCAN+rVV10": -0.63, "r²SCAN": -0.63, "PBEsol": -0.56, "LDA": -0.57}], "agreement": {"margin": 0.05, "all methods": {"on_each_member's_sign": {"agree": 1, "disagree": 0, "too_close_to_tell": 1}, "on_each_pair's_order": {"agree": 1, "disagree": 0}}, "r²SCAN against r²SCAN+rVV10": {"on_each_member's_sign": {"agree": 1, "disagree": 0, "too_close_to_tell": 1}, "on_each_pair's_order": {"agree": 1, "disagree": 0}, "mean_difference": 0.0, "mean_absolute_difference_as_percent_of_the_mean_size": 0.0, "mean_absolute_difference_in_changes_between_members_as_percent_of_their_mean_size": 0.0}, "PBEsol against r²SCAN+rVV10": {"on_each_member's_sign": {"agree": 1, "disagree": 0, "too_close_to_tell": 1}, "on_each_pair's_order": {"agree": 1, "disagree": 0}, "mean_difference": 0.035, "mean_absolute_difference_as_percent_of_the_mean_size": 11.1, "mean_absolute_difference_in_changes_between_members_as_percent_of_their_mean_size": 11.1}, "LDA against r²SCAN+rVV10": {"on_each_member's_sign": {"agree": 1, "disagree": 0, "too_close_to_tell": 1}, "on_each_pair's_order": {"agree": 1, "disagree": 0}, "mean_difference": 0.03, "mean_absolute_difference_as_percent_of_the_mean_size": 9.5, "mean_absolute_difference_in_changes_between_members_as_percent_of_their_mean_size": 9.5}}}]}